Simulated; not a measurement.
{"formula": "CuC2O2N2H10Cl2", "space_group": "P-1", "property": "dielectric response", "method": {"name": "r²SCAN+rVV10 finite displacements for the vibrations and the Born charges, by forces and Berry phases, and HSE06 perturbation theory for the electronic permittivity, at 0 K, in its magnetic order", "program": "dft", "known_error": "In our tests of this method on magnetic insulators in which HSE06 gave a value, most of them with a U, the electronic permittivity was typically 5% from the measured one (12 crystals, whose mean errors reached 10%), and the static one typically 7% (15, many measured at room temperature, whose mean errors reached 21%), but no tested crystal was molecular or hydrogen-bonded or was made of layers or chains."}, "notes": ["Perturbation theory here doesn't take r²SCAN with spin, so the electronic permittivity is HSE06's, on the same structure.", "Harmonic stretches of bonds to H lie several per cent above the real ones.", "Any group that turns in the real crystal, and would add to the static permittivity, is held here in one orientation.", "The indices and the reflectance, at normal incidence, hold well below the gap and above the vibrations, and the polarisability is by Clausius and Mossotti's relation. A single permittivity is a mean over directions, and the single index and the reflectance follow from the mean electronic permittivity. The principal indices are listed lowest first, and the birefringence is their spread.", "Tensors have x along a and y in the plane of a and b, and a Born tensor is that of the atom at its site's listed position, with a row for each direction of the field. An element's sites are numbered in the structure's order.", "The listed frequencies are harmonic, at Γ and transverse, with each degenerate set given once. Stability away from Γ wasn't calculated.", "The remaining notes are on the crystal's structure and ground state.", "Without a U, the gap in r²SCAN+rVV10 of a compound with moments on an open d shell can be several times too narrow.", "r²SCAN+rVV10 can choose the wrong magnetic order, or give one to a crystal that really has none."], "caution": "Some of these results are doubtful; see the notes after them.", "values": {"static_permittivity": 4.85, "electronic_permittivity": 2.86, "ionic_permittivity": 1.99, "refractive_index": 1.69, "principal_refractive_indices": [1.632, 1.694, 1.746], "birefringence": 0.114, "reflectance_below_the_gap": 0.066, "electronic_polarisability_Å3_per_formula_unit": 15.9, "static_permittivity_tensor": [[6.07, -1.11, -0.48], [-1.11, 4.38, 0.32], [-0.48, 0.32, 4.1]], "electronic_permittivity_tensor": [[2.88, 0.13, 0.14], [0.13, 2.83, -0.02], [0.14, -0.02, 2.88]], "born_charges_e": [{"site": "N", "mean": -0.08, "tensor": [[-0.18, 0.1, 0.39], [0.03, -0.33, 0.08], [0.33, 0.14, 0.28]]}, {"site": "H1", "mean": 0.31, "tensor": [[0.37, -0.06, -0.09], [-0.11, 0.45, 0.09], [-0.04, -0.01, 0.11]]}, {"site": "H2", "mean": 0.01, "tensor": [[-0.1, 0.08, 0.01], [-0.01, 0.04, 0.05], [0.13, 0.07, 0.08]]}, {"site": "H3", "mean": 0.03, "tensor": [[0.11, -0.02, -0.01], [0, -0.11, -0.05], [0.02, 0.07, 0.08]]}, {"site": "H4", "mean": 0.32, "tensor": [[0.48, -0.09, -0.05], [0.01, 0.29, -0.03], [-0.14, 0, 0.2]]}, {"site": "H5", "mean": 0.08, "tensor": [[0.06, -0.03, -0.02], [-0.03, 0.07, 0.05], [-0.03, 0.04, 0.11]]}, {"site": "Cu", "mean": 1.54, "tensor": [[1.83, 0.05, -0.1], [0.21, 1.57, -0.06], [0, -0.09, 1.23]]}, {"site": "C", "mean": 0.45, "tensor": [[0.3, 0.09, -0.13], [0.16, 0.6, -0.19], [-0.29, -0.38, 0.43]]}, {"site": "O", "mean": -0.83, "tensor": [[-0.67, -0.07, 0.02], [-0.12, -0.74, 0.32], [0.12, 0.34, -1.09]]}, {"site": "Cl", "mean": -1.05, "tensor": [[-1.29, -0.03, -0.09], [-0.01, -1.06, -0.28], [-0.09, -0.22, -0.81]]}], "infrared_active_frequencies_cm-1": [89, 93, 121, 159, 182, 203, 253, 277, 298, 332, 596, 684, 902, 1008, 1188, 1200, 1321, 1349, 1449, 1473, 1475, 1583, 3011, 3107, 3128, 3303, 3382], "permittivity_that_each_adds": [0.42, 0.49, 0.1, 0.1, 0.17, 0.32, 0.04, 0.15, 0.08, 0.01, 0.0, 0.02, 0.01, 0.02, 0.0, 0.0, 0.0, 0.0, 0.0, 0.0, 0.0, 0.01, 0.0, 0.0, 0.0, 0.0, 0.01], "other_optical_frequencies_cm-1": [88, 104, 114, 152, 163, 186, 218, 242, 274, 303, 577, 649, 898, 1015, 1177, 1197, 1339, 1356, 1452, 1482, 1486, 1580, 3020, 3106, 3128, 3301, 3382], "highest_polar_longitudinal_frequency_cm-1": 3392}, "structure": {"cell": {"a": 3.737, "b": 5.561, "c": 8.627, "alpha": 99.93, "beta": 98.71, "gamma": 90.98}, "sites": [["N", "2i", 0.0082, 0.1938, 0.8265], ["H", "2i", 0.0156, 0.6238, 0.1314], ["H", "2i", 0.1035, 0.2311, 0.5422], ["H", "2i", 0.1828, 0.5333, 0.3853], ["H", "2i", 0.2594, 0.1741, 0.7922], ["H", "2i", 0.3655, 0.7871, 0.537], ["Cu", "1a", 0, 0, 0], ["C", "2i", 0.1669, 0.7284, 0.4301], ["O", "2i", 0.2524, 0.8676, 0.3142], ["Cl", "2i", 0.4593, 0.2768, 0.1359]], "relaxed_in": "r²SCAN+rVV10", "starting_structure": "a measured one from the Crystallography Open Database"}, "ground_state": {"method": "r²SCAN+rVV10", "program": "dft", "energy_above_hull_meV_per_atom": 370, "magnetic_order": "antiferromagnetic"}, "notes_on_the_results": {"notes": ["Of the 1.99 that the ions add to the mean permittivity, 0.49 comes from the vibration at 93 cm⁻¹ (kinetic energy 45% Cl, 19% C, 16% Cu and 12% O), 0.42 from that at 89 cm⁻¹ (55% Cu and 22% C) and 0.32 from that at 203 cm⁻¹ (50% H, 25% O and 16% C). The polar vibrations' mean frequency, weighted by what each adds and taken over inverse squares, is 120 cm⁻¹.", "The lowest optical vibration's kinetic energy is 34% Cl, 26% O, 20% C and 12% N, and the highest one's 91% H.", "Where the gap without exact exchange is narrow or closed, as it is here, HSE06's electronic permittivity can be far off.", "The structure's symmetry forbids piezoelectricity.", "For comparison, the crystal was relaxed again and calculated wholly in PBEsol, with a U of 7 eV on Cu, without dispersion forces. Its volume there is 4.9% larger. Its gap on the k-mesh is then 1.49 eV. That gives a mean electronic permittivity of 3.13 and a static one of 5.58, with the lowest vibration at 73 cm⁻¹. That relaxation, and any run in PBEsol with phonons or Berry phases, count in this record's times, but not in its values."]}, "run_times": {"this_property": ["r²SCAN+rVV10 finite-difference Γ-point phonons with their ground state (38 atoms, 48 k-points, spin-polarised): 22 min on 16 vCPUs (Intel Xeon).", "r²SCAN+rVV10 single point with Berry-phase polarisation, 58 runs (38 atoms, 72 k-points, spin-polarised): 16 to 58 s each on 16 vCPUs, summing to 40 min.", "HSE06 single point (38 atoms, 16 k-points, spin-polarised): 60 s on 16 vCPUs (Intel Xeon).", "HSE06 DFPT permittivity and Born charges with their ground state (38 atoms, 16 k-points, further k-points of its own for the field's response, spin-polarised): 4.0 min on 32 vCPUs (Intel Xeon).", "PBEsol+U single point, 2 runs (38 atoms, 36 k-points, spin-polarised): 9 to 10 s each on 16 vCPUs (AMD EPYC).", "PBEsol+U search for the lowest filling of the orbitals (38 atoms, 12 k-points, spin-polarised, light settings): 22 s on 4 vCPUs (AMD EPYC).", "PBEsol+U relaxation, 3 runs (38 atoms, spin-polarised): from 13 s (32 k-points, 2 steps) to 41 s (36 k-points, 15 steps) on 16 vCPUs (AMD EPYC), summing to 74 s.", "PBEsol+U single point with band energies, 2 runs (38 atoms, 108 k-points, spin-polarised): 28 s (bands at 114 k-points) and 28 s (bands at 51 k-points) on 16 vCPUs (AMD EPYC).", "PBEsol+U DFPT Γ-point phonons, permittivity and Born charges with their ground state (38 atoms, 48 k-points, further k-points of its own for the field's response, spin-polarised): 3.5 min on 16 vCPUs (Intel Xeon).", "Together these used 20 vCPU-hours."]}}